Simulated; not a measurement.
{"formula": "LaPO4", "space_group": "Pnma", "property": "relaxed structure and formation energy", "method": {"name": "r²SCAN", "program": "dft", "known_error": "On oxides and halides in our tests, it missed measured formation enthalpies by 0.07 eV per atom and volumes by 1% on average. Its competing phases and elements may have used any of our builds. Put on one zero, their energies agreed within 0.13 meV per atom in nine of ten, but about one magnetic run in fifty ended in another state."}, "notes": ["A learned potential took the relaxation's first steps, and DFT finished it. No distortion of lower symmetry was looked for, except any that an order of spins or orbitals brings, so the crystal may be unstable against one.", "The hull is built from a list of measured and predicted phases of these elements, in the same method. Most of those were relaxed by a learned potential and then loosely by DFT, which in a few left the potential's cell as it was.", "A label such as O1 counts that element's sites, in the structure's order.", "The formation energy is relative to double hcp La, black P (measured enthalpies usually start from red P or else from white P, which lies higher) and O₂ molecules.", "The gap in r²SCAN is typically 20 to 30% too narrow, by our tests."], "caution": "Some of these results are doubtful; see the notes after them.", "values": {"formation_energy_eV_per_atom": -3.241, "energy_above_hull_meV_per_atom": 57, "cohesive_energy_eV_per_atom": 6.35, "band_gap_eV": 5.08, "gap_is_direct": false, "least_direct_gap_eV": 5.09, "density_g_per_cm3": 4.35, "volume_Å3_per_atom": 14.87, "magnetic_order": "none", "dimensions_of_bonding": 3, "is_polar": false, "nearest_neighbours_Å": {"P–O": 1.53, "La–O": 2.45}, "neighbours": {"La": "9 O at 2.45 to 2.81 Å", "P": "4 O (2 at 1.53, 1 at 1.54 and 1 at 1.57 Å)", "O1": "1 P at 1.54 Å and 2 La at 2.45 and 2.57 Å", "O2": "1 P at 1.57 Å and 3 La (1 at 2.61 and 2 at 2.81 Å)", "O3": "1 P at 1.53 Å and 2 La at 2.45 and 2.58 Å"}, "shortest_distances_of_other_pairs_Å": {"La–La": 3.85}, "lowest_mixture_of_other_formulas": [{"formula": "La2P4O13", "space_group": "C2/c", "share_of_atoms": 0.633, "formation_energy_eV_per_atom": -2.899, "structure_is_from": "the Materials Project"}, {"formula": "La3O3(PO4)", "space_group": "C2/m", "share_of_atoms": 0.367, "formation_energy_eV_per_atom": -3.499, "structure_is_from": "the Materials Project"}], "energy_above_that_mixture_meV_per_atom": -122}, "measured": ["Measured on LaPO4 (P21/c): band gap 8.7 eV.", "Measured on LaPO4 (monazite, P21/c): density 5.08 g/cm³ (calculated from cell).", "Measured on LaPO4 (P21/c): formation enthalpy -1994 kJ/mol (powder, 298 K, oxide melt solution calorimetry).", "Measured on LaPO4 (P21/c): formation enthalpy -1994 kJ/mol, or -3.445 eV/atom (powder, 298 K, oxide melt solution calorimetry).", "Measured on LaPO4 (P21/c): optical gap 8.0 eV (host exciton creation energy near 10 K).", "Measured on LaPO4 (P21/c): volume 12.74 Å³/atom (diffraction).", "Measured on LaPO4 (P21/c): volume 12.66 Å³/atom (diffraction)."], "structure": {"cell": {"a": 7.446, "b": 5.223, "c": 9.179}, "sites": [["La", "4c", 0.0179, 0.25, 0.1965], ["P", "4c", 0.2527, 0.25, 0.5797], ["O", "4c", 0.202, 0.25, 0.4175], ["O", "4c", 0.4628, 0.25, 0.5841], ["O", "8d", 0.1899, 0.0071, 0.6568]], "relaxed_in": "r²SCAN", "before_relaxation": {"source": "a calculated one from the Alexandria database", "space_group": "Pnma", "cell": {"a": 7.484, "b": 5.267, "c": 9.209}, "sites": [["La", "4c", 0.0162, 0.25, 0.1973], ["P", "4c", 0.2531, 0.25, 0.5799], ["O", "4c", 0.1997, 0.25, 0.4175], ["O", "4c", 0.4637, 0.25, 0.5822], ["O", "8d", 0.1913, 0.0071, 0.6582]]}}, "notes_on_the_results": {"notes": ["Through its 9 O, La shares faces with 2 La, edges with 2 La and 3 P, and corners with 2 La and 3 P. Through its 4 O, P shares edges with 3 La, and corners with 3 La.", "The crystal lies 57 meV per atom above another structure of this formula, a measured one (COD 9001647) in space group P2_1/c. That structure has a formation energy of −3.298 eV per atom and 12.9 Å³ per atom, and is listed with 24 atoms in its primitive cell. On its own mesh of k-points, that structure's gap is 5.4 eV in r²SCAN.", "No moments survive from a start with parallel spins.", "The band gap is indirect, from Γ to a point near k = (0.41, 0, 0). The least direct gap lies at Γ. Here k is in the reciprocal axes of the conventional cell."]}, "run_times": {"relaxation_and_ground_state": ["The learned potential PET-MAD, first guess at the structure, which DFT may not use (24 atoms): 13 s on 4 vCPUs (AMD EPYC).", "r²SCAN single point (24 atoms, 45 k-points, spin-polarised): 18 s on 4 vCPUs (AMD EPYC).", "r²SCAN single point (24 atoms, 120 k-points): 8 s on 16 vCPUs (AMD EPYC).", "r²SCAN relaxation (24 atoms, 45 k-points, 5 steps): 18 s on 16 vCPUs (Intel Xeon).", "r²SCAN single point with band energies (24 atoms, 45 k-points, bands at 54 k-points): 12 s on 16 vCPUs (AMD EPYC).", "r²SCAN single point with band energies, 2 runs (24 atoms, 45 k-points): 15 s (bands at 9 k-points) and 15 s (bands at 7 k-points) on 4 vCPUs (AMD EPYC).", "Together these used 14 vCPU-minutes."]}}